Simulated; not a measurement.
{"formula": "Au2Am(SO4)4", "space_group": "C2/m", "property": "band gap", "method": {"name": "HSE06, without phonons or spin–orbit coupling", "program": "our DFT code", "known_error": "We have no test on such magnets, and in our tests on four magnetic dioxides of actinides HSE06 missed the measured gap by 0.3 eV on average."}, "notes": ["The least direct gap is taken within one spin.", "With americium this gap may depend on the code: in our one test, of its diiodide, VASP's was 0.4 eV narrower than our DFT code's.", "Spin–orbit coupling, which is left out, splits a partly filled f shell, and may change this gap markedly.", "Coordinates of k are in the reciprocal axes of the conventional cell.", "The remaining notes are on the crystal's structure and ground state.", "Nearly all the compounds of Am from which the hull is built are copies of like elements' compounds, so a missing competing phase is likelier than usual.", "A partly filled 5f shell has several states in r²SCAN, and a calculation can end in one that is up to 0.1 eV per atom above the lowest, with another gap and another ranking of the magnetic orders. In our tests against measurement, r²SCAN bound trivalent americium too weakly, by about 0.8 eV for each Am atom, and tetravalent by 0.4. So it can make americium divalent where it really isn't.", "The ground state's moments on americium are the spins alone, without the orbital moments that spin–orbit coupling brings. In trivalent americium, the usual kind, the orbital moment cancels the spin, so americium may really have no moment.", "r²SCAN puts the filled 5f levels of americium too high and the empty ones too low, so the real gap may be much wider than r²SCAN's, as it was by 1.5 to 2 eV in our tests of three dioxides.", "r²SCAN can choose the wrong magnetic order, or give one to a crystal that really has none."], "caution": "The crystal's structure or ground state is in some doubt; see the notes after the results.", "values": {"band_gap_eV": 1.93, "gap_type": "indirect", "valence_top_at": "zone-boundary point k = (1, 0, −0.5)", "conduction_bottom_at": "zone-boundary point k = (0.5, 0.5, −0.5)", "least_direct_gap_eV": 1.98, "least_direct_gap_at": "zone-boundary point k = (0.5, 0.5, −0.5)", "band_gap_with_spin_orbit_eV": null}, "structure": {"cell": {"a": 8.999, "b": 8.978, "c": 8.631, "beta": 108.68}, "sites": [["Au", "2a", 0, 0, 0], ["Au", "2b", 0, 0.5, 0], ["Am", "2c", 0, 0, 0.5], ["S", "8j", 0.1714, 0.2514, 0.2391], ["O", "8j", 0.0255, 0.3499, 0.1782], ["O", "8j", 0.1434, 0.1613, 0.3672], ["O", "8j", 0.1828, 0.1583, 0.1009], ["O", "8j", 0.1884, 0.1566, 0.7048]], "relaxed_in": "r²SCAN", "starting_structure": "a guess, made by putting other elements into another crystal's structure, with its cell estimated from like compounds, by learned potentials and a fit to DFT's volumes"}, "ground_state": {"method": "r²SCAN", "program": "our DFT code", "energy_above_hull_meV_per_atom": 3, "band_gap_eV": 0.57, "band_gap_with_spin_orbit_eV": 0.59, "magnetic_order": "ferromagnetic", "kind_of_order_is_decided_in_this_method": false}, "notes_on_the_results": {"notes": ["Both edges belong to the majority spin.", "HSE06 with spin–orbit coupling isn't set up here for magnets. The change that the coupling makes in r²SCAN would leave a gap of 1.96 eV, but what it does to this partly filled shell there needn't hold in HSE06.", "The remaining notes are on the crystal's structure and ground state.", "The magnetic order is undecided, since the lowest states are too close to rank with confidence."]}, "run_times": {"this_property": ["Our DFT code, HSE06 single point with band energies, 2 runs (23 atoms, 30 k-points, bands at 6 k-points, spin-polarised): 11 to 12 min each on 16 vCPUs (Intel Xeon).", "Our DFT code, PBEsol+U single point, 2 runs (23 atoms, 9 k-points, spin-polarised): 26 to 29 s each on 4 vCPUs (Intel Xeon).", "Our DFT code, PBEsol+U search for the lowest filling of the orbitals (23 atoms, 9 k-points, spin-polarised, light settings): 69 s on 4 vCPUs (Intel Xeon).", "Together these used 6.2 vCPU-hours."]}}